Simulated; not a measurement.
{"formula": "CuNbN2", "space_group": "R-3m", "property": "refractive index and optical absorption", "method": {"name": "r²SCAN by independent particles, moved to HSE06's gap, without excitons, local fields, phonons or spin–orbit coupling", "program": "dft", "known_error": "In our tests on 54 crystals with direct gaps over 1.2 eV, it missed the refractive index measured below the gap by 3% on average, while Abbe numbers were about a quarter too high, and absorption near the edge was often only half the measured."}, "notes": ["The onsets share the error of HSE06's gap. In our tests on nine compounds of Cu with an early transition metal, HSE06 was usually too wide, by 0.3 eV on average, and in two such oxides of Ag it was within 0.25.", "Coordinates of k are in the reciprocal axes of the conventional cell."], "caution": "The crystal's structure or ground state is in some doubt; see the notes after the results.", "values": {"refractive_index_at_long_wavelengths": 3.66, "electronic_permittivity": 13.4, "refractive_index_at_589_nm": 4.34, "refractive_index_at_589_nm_by_polarisation": {"across c": 4.61, "along c": 3.75}, "birefringence_at_long_wavelengths": 0.302, "birefringence_at_589_nm": 0.856, "abbe_number": null, "onset_of_direct_absorption_at_1_per_μm_eV": 1.46, "onset_above_band_gap_eV": 0.3, "onset_of_direct_absorption_at_10_per_μm_eV": 1.58, "direct_absorption_at_589_nm_per_μm": 32, "efficiency_of_an_ideal_solar_cell_0.5_μm_thick_by_direct_absorption_percent": 24.0}, "structure": {"cell": {"a": 3.145, "c": 17.35}, "sites": [["Cu", "3a", 0, 0, 0], ["Nb", "3b", 0, 0, 0.5], ["N", "6c", 0, 0, 0.1058]], "relaxed_in": "r²SCAN", "starting_structure": "a calculated one from the Materials Cloud three-dimensional crystals database, as copied in the data set Massive Atomic Diversity"}, "ground_state": {"method": "r²SCAN", "program": "dft", "energy_above_hull_meV_per_atom": 137, "magnetic_order": "none"}, "notes_on_the_results": {"notes": ["Every transition is moved up by 0.68 eV, which makes the least direct gap 1.46 eV, as in HSE06. The band gap in HSE06 is 1.16 eV, and without phonons nothing is absorbed between the two.", "The transition across r²SCAN's least direct gap, at the zone-boundary point k = (0.5, 0, 0.5), is allowed: its Kane energy 2|p|²/m is 1.56 eV, as a mean over polarisations (1.2 across c and 2.2 along c).", "Up to 8 eV, the mean ε₂, smoothed, has peaks of 17 at 2.6 eV, 9.8 at 4.3 eV and 9.4 at 5.7 eV.", "Light of 589 nm lies above the direct gap, so the index there is the real part of a complex one, which we haven't tested and which can change fast with the wavelength. The mean index doesn't rise from 656 nm to 486, where it is 4.51 and 3.78, so it has no Abbe number.", "Sunlight (AM1.5G) offers 41.8 mA/cm² above the band gap of 1.16 eV, of which a film 500 nm thick on a mirror, with no reflection at its front, absorbs 30.3 by direct transitions. With only the radiative loss of a perfect absorber with that gap, a film's efficiency would be 24.0%. With so indirect a gap a real film also absorbs with a phonon's help, as silicon does, and could be far more efficient.", "The remaining notes are on the crystal's structure and ground state.", "In r²SCAN, a gap as narrow as this crystal's is often half the real one, or less."]}, "run_times": {"this_property": ["HSE06 single point with band energies (4 atoms, 432 k-points, bands at 4 k-points): 8 s on 16 vCPUs (AMD EPYC).", "r²SCAN single point with independent-particle optics, 2 runs (4 atoms, 722 k-points): 7 s (1 k-point for the optics, 11 empty bands) and 6.8 min (17 empty bands) on 4 vCPUs (AMD EPYC).", "Together these used 30 vCPU-minutes."]}}